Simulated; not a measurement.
{"formula": "AlSiP", "space_group": "P3m1", "property": "dielectric response", "method": {"name": "r²SCAN perturbation theory, at 0 K", "program": "dft", "known_error": "In our tests against measurements, in r²SCAN, electronic permittivities of main-group and closed-shell compounds were typically 4% too high (65 crystals), and static ones under 20 were 4% off (85, mostly measured at room temperature)."}, "notes": ["In our tests on crystals that have gaps under 1.5 eV and no Pb or Bi, the electronic permittivity was up to 40% off.", "The indices and the reflectance, at normal incidence, hold well below the gap and above the vibrations, and the polarisability is by Clausius and Mossotti's relation. A single permittivity is a mean over directions, and the single index and the reflectance follow from the mean electronic permittivity. The principal indices are listed lowest first, and the birefringence is their spread.", "Tensors have x along a and y in the plane of a and b, and a Born tensor is that of the atom at its site's listed position, with a row for each direction of the field. An element's sites are numbered in the structure's order.", "The listed frequencies are harmonic, at Γ and transverse, with each degenerate set given once. Stability away from Γ wasn't calculated.", "The static permittivity is for a cell that keeps its shape, so it leaves out any part from a piezoelectric strain.", "The remaining notes are on the crystal's structure and ground state.", "The gap in r²SCAN is typically 20 to 30% too narrow, by our tests."], "caution": "Some of these results are doubtful; see the notes after them.", "values": {"static_permittivity": 10.4, "electronic_permittivity": 8.94, "ionic_permittivity": 1.46, "refractive_index": 2.99, "principal_refractive_indices": [2.989, 2.989, 2.991], "birefringence": 0.003, "reflectance_below_the_gap": 0.249, "electronic_polarisability_Å3_per_formula_unit": 10.7, "static_permittivity_tensor": [[10.3, 0, 0], [0, 10.3, 0], [0, 0, 10.5]], "electronic_permittivity_tensor": [[8.93, 0, 0], [0, 8.93, 0], [0, 0, 8.95]], "born_charges_e": [{"site": "Al1", "mean": 2.0, "tensor": [[2.05, 0, 0], [0, 2.05, 0], [0, 0, 1.9]]}, {"site": "Al2", "mean": 2.33, "tensor": [[2.21, 0, 0], [0, 2.21, 0], [0, 0, 2.57]]}, {"site": "Si1", "mean": -0.61, "tensor": [[-0.5, 0, 0], [0, -0.5, 0], [0, 0, -0.82]]}, {"site": "Si2", "mean": 0.74, "tensor": [[0.55, 0, 0], [0, 0.55, 0], [0, 0, 1.14]]}, {"site": "P1", "mean": -2.37, "tensor": [[-2.24, 0, 0], [0, -2.24, 0], [0, 0, -2.62]]}, {"site": "P2", "mean": -2.1, "tensor": [[-2.07, 0, 0], [0, -2.07, 0], [0, 0, -2.16]]}], "infrared_active_frequencies_cm-1": [101, 107, 270, 296, 420, 436, 443, 452, 475, 499], "permittivity_that_each_adds": [0.01, 0.01, 0.0, 0.04, 0.18, 0.66, 0.0, 0.26, 0.23, 0.07], "other_optical_frequencies_cm-1": [], "highest_polar_longitudinal_frequency_cm-1": 504}, "structure": {"cell": {"a": 3.865, "c": 9.527}, "sites": [["Al", "1a", 0, 0, 0], ["Al", "1b", "1/3", "2/3", 0.3331], ["Si", "1a", 0, 0, 0.7401], ["Si", "1c", "2/3", "1/3", 0.6586], ["P", "1b", "1/3", "2/3", 0.0863], ["P", "1c", "2/3", "1/3", 0.4181]], "relaxed_in": "r²SCAN", "starting_structure": "a calculated one from the Alexandria database"}, "ground_state": {"method": "r²SCAN", "program": "dft", "energy_above_hull_meV_per_atom": 58, "magnetic_order": "none"}, "notes_on_the_results": {"notes": ["The k-mesh may be coarse for the vibrations. It wasn't refined further, since a small error in their forces would change the static permittivity by under 4%.", "Of the 1.46 that the ions add to the mean permittivity, 0.66 comes from the vibration at 436 cm⁻¹ (kinetic energy 51% Al and 46% P), 0.26 from that at 452 cm⁻¹ (51% Al, 38% P and 11% Si) and 0.23 from that at 475 cm⁻¹ (69% Si and 22% P). The lowest vibration that adds 0.1 or more is at 420 cm⁻¹ (52% Al and 47% P), and adds 0.18. The polar vibrations' mean frequency, weighted by what each adds and taken over inverse squares, is 445 cm⁻¹. That leaves out those under 420 cm⁻¹, which together add only 0.06.", "The lowest optical vibration's kinetic energy is 46% P, 41% Al and 13% Si, and the highest one's 97% Si."]}, "run_times": {"this_property": ["r²SCAN DFPT Γ-point phonons, permittivity and Born charges with their ground state (6 atoms, 144 k-points, 576-point k-mesh for the density and further k-points of its own for the field's response): 17 s on 16 vCPUs (AMD EPYC)."]}}